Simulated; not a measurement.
{"formula": "Sn", "space_group": "Fd-3m", "property": "dilute substitutional solute", "of": {"solute": "Cu"}, "method": {"name": "r²SCAN supercell, relaxed in a fixed cell and corrected for its strain", "program": "dft", "known_error": "In pure non-magnetic metals, plain r²SCAN missed 22 measured heats of solution by 0.13 eV on average and up to 0.5, 32 changes of volume by 0.6 Å³ and up to 3.8, with transition metals' the worst, and 18 bindings with a vacancy by 0.07 eV and up to 0.2, and all three heats at saturation were 0.3 to 0.7 eV too high."}, "notes": ["One atom of Cu took the place of one of Sn in a supercell of 54 atoms that repeats every 13.9 Å, and the atoms were relaxed in the fixed cell.", "No site between the atoms was calculated. Each relaxation kept its starting symmetry, so a lower form with less would have been missed. Zero-point motion and the entropy of vibrations are left out.", "The values leave out spin–orbit coupling."], "caution": "Some of these results are doubtful; see the notes after them.", "values": {"replaces": "Sn", "heat_of_solution_from_its_element_eV": 1.26, "heat_of_solution_at_saturation_eV": 1.26, "change_of_volume_Å3_per_solute_atom": -23.5, "strongest_binding_with_a_neighbouring_vacancy_eV": null}, "structure": {"origin_choice": 2, "cell": {"a": 6.566}, "sites": [["Sn", "8a", 0.125, 0.125, 0.125]], "relaxed_in": "r²SCAN", "starting_structure": "a measured one from the Crystallography Open Database"}, "ground_state": {"method": "r²SCAN", "program": "dft", "energy_above_hull_meV_per_atom": 0, "magnetic_order": "none"}, "notes_on_the_results": {"notes": ["With a vacancy of Sn at 2.84 Å, a check fails. The electrons or holes that it frees crowd the bands of so small a supercell, which can make its energy far too high. So any figure below for the binding energy is only as calculated, and doesn't count as a value.", "Its heat of solution is 1.26 eV, counted from fcc Cu (space group Fm-3m). None of the compounds of Cu that were calculated would form first, so the heat at saturation is the same. The higher that is, the less dissolves.", "Relaxing moves the nearest atoms: 4 Sn by 0.28 Å inwards on average. By the cell's stress and the host's bulk modulus, each atom of Cu would shrink the crystal by 23.5 Å³, or 67% of a mean atom's volume. For the fixed cell's strain, 0.03 eV has been taken off its energy there. For so large a misfit, larger cells changed the heats by up to 0.2 eV in our tests. The Cu has next to no moment.", "Its binding energy with a vacancy of Sn at 2.84 Å is 0.00 eV, which is too little to tell from none. There the Cu moves 0.38 Å away from the empty site. That is counted from the solute and the vacancy in cells of their own, with every cell corrected for its strain.", "Only the neutral solute was calculated. The host's bands only touch or overlap slightly, so the real crystal may have a gap, and a charged solute may then cost less.", "The remaining notes are on the crystal's structure and ground state.", "The ground state's bands, in r²SCAN, touch or overlap only slightly, and that functional can close a real gap."]}, "run_times": {"this_property": ["Choice of a supercell: 7 s on 16 vCPUs (Intel Xeon).", "r²SCAN single point, 3 runs (2 atoms, 15×15×15 k-mesh): 4 to 6 s each on 4 vCPUs (AMD EPYC), summing to 15 s.", "r²SCAN single point, 5 runs: from 31 s (54 atoms, 2×2×2 k-mesh, spin-polarised) to 1.9 min (53 atoms, 5×5×5 k-mesh) on 16 vCPUs, summing to 5.6 min.", "r²SCAN relaxation in a fixed cell, 6 runs (2×2×2 k-mesh): from 20 s (54 atoms, 4 steps) to 39 s (53 atoms, 6 steps) on 16 vCPUs (AMD EPYC), summing to 2.9 min.", "Together these used 2.3 vCPU-hours.", "Its runs, timed or not, include those on the perfect crystal, but not any shared ones behind its elements' energies and its competing phases."]}}